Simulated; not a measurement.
{"series": "Responses to fields and strains: HfO2 with 1 Ca on cation sites, 1 anion vacancy and n uncompensated anion vacancies, in a cell of 32 formula units, stress-free", "what_changes": "the number n", "about": "These values are gathered from the members' own records, and the series may have further members that aren't given here. A pair of members is compared in the methods that have both. The methods disagree on it if two put it in opposite orders, each by more than any stated margin, and it's otherwise too close to tell if one is within that margin. Signs are counted likewise. A percentage is null where the mean size is within the margin. Agreement between methods doesn't show that they're right.", "quantities": [{"quantity": "the polar phase's mean static permittivity", "methods_and_checks": ["DFT, for one domain at 0 K, from structures that the learned potential PET-MAD proposed. Each functional has its own relaxations. Against measurements, the static permittivity of stress-free cells in r²SCAN+rVV10 had errors of −31 to +145% (8 values) in HfO2 and its alloys and −11 to +27% (6 values) in ZrO2 and its alloys."], "agreement": {"margin": 0.2, "all methods": {"on_each_pair's_order": {"agree": 0, "disagree": 0, "too_close_to_tell": 3}}}}, {"quantity": "the polar phase's e33, in C/m²", "methods_and_checks": ["DFT, for one domain at 0 K, from structures that the learned potential PET-MAD proposed. Each functional has its own relaxations. Signs are for an axis along the polarisation, as counted from the fluorite structure. This quantity wasn't checked against measurements in HfO2 or ZrO2."], "agreement": {"margin": 0.015, "all methods": {"on_each_pair's_order": {"agree": 3, "disagree": 0}}}}, {"quantity": "the polar phase's d33 with its plane clamped, in pm/V", "methods_and_checks": ["DFT, for one domain at 0 K, from structures that the learned potential PET-MAD proposed. Each functional has its own relaxations. Signs are for an axis along the polarisation, as counted from the fluorite structure. This quantity wasn't checked against measurements in HfO2 or ZrO2."], "agreement": {"margin": 0.05, "all methods": {"on_each_pair's_order": {"agree": 3, "disagree": 0}}}}, {"quantity": "the tetragonal phase's mean static permittivity", "methods_and_checks": ["DFT, for one domain at 0 K, from structures that the learned potential PET-MAD proposed. Each functional has its own relaxations. Against measurements, the static permittivity of stress-free cells in r²SCAN+rVV10 had errors of −31 to +145% (8 values) in HfO2 and its alloys and −11 to +27% (6 values) in ZrO2 and its alloys."], "agreement": {"margin": 0.3, "all methods": {"on_each_pair's_order": {"agree": 0, "disagree": 3}}}}, {"quantity": "the monoclinic phase's mean static permittivity"}]}